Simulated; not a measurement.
{"material": "Rh(001) on ZrN(110) (rock salt structure)", "family": "metal films on conducting carbides and nitrides", "design": {"metal": "Rh(001)", "substrate": "ZrN(110)"}, "interface": "Rh(001) on ZrN(110) (rock salt structure)", "metal_structure": "fcc", "model": "A clean film on a clean face, at 0 K. It is strained to a common cell with at least six of its atoms to a layer, and never to a smaller one or a multiple of that, even where the two lattices match, so it usually meets the face at many different sites. The work of adhesion is the work to part them, or twice the metal's surface energy if that is less. The contact angle follows from it by the Young–Dupré equation.", "method": "r²SCAN+rVV10 with PAW at 450 eV, in the DFT code. The learned potential PET-MAD searched for the face's reconstruction and the film's placing, and DFT relaxed the lowest that it found, with the ceramic's lower half held and the film's outer layers rigid. There is no dipole correction. Each material's crystal and surface energy, and an insulator's band edges, were calculated once beforehand, and aren't among this design's timed runs.", "check_against_measurements": {"summary": "The work of adhesion was compared with published wetting, mostly read at second hand (Samsonov 1980, Xiao 1996, Nicholas 1998, Frage 2002, and others). Nearly all is of liquid drops, whose works were divided by 0.78, the median ratio of the liquids' measured tensions to the calculated surface energies. Only six pairs on these crystals were scored, too few for a verdict. Changes between Ag, Cu, Co and Ni on TiN were 0.89 J/m² off, against 1.68 for predicting none. The one change of substrate was 2.7 J/m² off, against a single doubtful angle for Co on ZrN, so the least change is supported only for a change of metal. On TiN and TiC, Ag, Cu, Co and Sn came out 0.5 to 1.2 J/m² too high. Pairs that reacted in the laboratory or were disputed were left out, though some are allowed here, such as Co on TiC. The angle was not scored, and the height is unchecked. Those six are all on the rock salt structure. Two that were found later, Cu on Mo₂C and Ag on Ti₂SnC, were missed by 0.1 and 0.2 J/m². The second was calculated to wet fully, so its value is just twice silver's surface energy. The other structures are unchecked, as are films of Sb, Bi and compounds.", "properties": {"work of adhesion": {"bar": "missed, with an error in a change of 1.30 J/m² where at most 0.45 was allowed, on 4 independent changes where 8 were needed", "least_change_taken_as_resolved": "1.5 J/m²"}}}, "work_of_adhesion_J_per_m2": 4.46, "work_to_part_J_per_m2": 4.46, "work_to_part_before_sides_relax_J_per_m2": 5.03, "work_to_part_by_PET_MAD_J_per_m2": 3.86, "given_back_as_sides_relax_J_per_m2": {"film": 0.37, "ceramic": 0.2}, "contact_angle_degrees": 63, "metal_surface_energy_J_per_m2": 3.08, "ceramic_surface_energy_mean_of_both_faces_J_per_m2": 3.06, "first_layer_above_highest_ceramic_atom_angstrom": 1.98, "first_layer_to_nearest_ceramic_atom": {"Rh–Zr": {"least_angstrom": 2.55, "mean_angstrom": 2.66, "film_atoms": 6, "film_atoms_near_the_least": 5, "near_means_within_angstrom": 0.35}, "Rh–N": {"least_angstrom": 2.1, "mean_angstrom": 2.7, "film_atoms": 6, "film_atoms_near_the_least": 3, "near_means_within_angstrom": 0.35}}, "in_the_top_angstrom_of_a_cell_of_the_bare_face": "1 N and 1 Zr", "area_angstrom2": 44.4, "film_principal_strains": [0.0464, -0.0135], "angle_as_laid_between_film_shortest_in_plane_bond_and_face_shortest_repeat_degrees": 35.3, "k_mesh": [5, 3, 1], "structure_relaxed_by_PET_MAD": {"cell_angstrom": [[3.237, 4.577, 0.0], [-6.473, 4.577, 0.0], [0.0, 0.0, 26.767]], "elements": ["Zr", "Zr", "Zr", "N", "N", "N", "Zr", "Zr", "Zr", "N", "N", "N", "Zr", "Zr", "Zr", "N", "N", "N", "Zr", "Zr", "Zr", "N", "N", "N", "Zr", "Zr", "Zr", "N", "N", "N", "Zr", "Zr", "Zr", "N", "N", "N", "Rh", "Rh", "Rh", "Rh", "Rh", "Rh", "Rh", "Rh", "Rh", "Rh", "Rh", "Rh", "Rh", "Rh", "Rh", "Rh", "Rh", "Rh", "Rh", "Rh", "Rh", "Rh", "Rh", "Rh"], "positions_angstrom": [[-1.617, 6.868, 5.529], [1.619, 2.29, 5.529], [-1.617, 2.29, 5.529], [-1.617, 4.578, 5.5], [-4.854, 4.578, 5.5], [1.619, 4.578, 5.5], [-3.235, 4.578, 6.931], [-6.472, 4.578, 6.931], [0.001, 4.578, 6.931], [-3.236, 6.867, 6.994], [0.001, 2.29, 6.994], [-3.236, 2.29, 6.994], [-1.618, 6.866, 8.634], [1.618, 2.289, 8.634], [-1.618, 2.289, 8.634], [-1.618, 4.577, 8.634], [-4.855, 4.577, 8.634], [1.618, 4.577, 8.634], [-3.24, 4.58, 10.253], [-0.002, 0.006, 10.26], [-0.004, 4.575, 10.26], [-3.24, 6.87, 10.272], [-0.001, 2.29, 10.285], [-3.233, 2.287, 10.272], [-1.622, 6.868, 11.926], [-4.844, 6.884, 11.944], [-1.638, 2.274, 11.944], [-1.617, 4.573, 11.927], [-4.863, 4.581, 11.928], [1.616, 4.577, 11.951], [-3.24, 4.579, 13.532], [0.004, 0.051, 13.617], [-0.012, 4.528, 13.615], [-3.228, 6.904, 13.356], [-0.002, 2.289, 13.386], [-3.249, 2.251, 13.357], [-1.991, 4.054, 15.691], [-0.002, 2.291, 15.508], [-4.491, 5.107, 15.694], [-0.352, 6.508, 15.394], [1.613, 4.582, 15.701], [-2.892, 7.229, 15.392], [-2.406, 5.758, 17.558], [-0.249, 4.226, 17.561], [1.864, 2.634, 17.468], [-4.077, 3.406, 17.562], [-1.876, 1.951, 17.47], [0.236, 0.359, 17.56], [-2.163, 3.819, 19.372], [-0.006, 2.294, 19.372], [-4.321, 5.345, 19.372], [-0.545, 6.108, 19.372], [1.613, 4.582, 19.372], [-2.703, 7.634, 19.372], [-2.433, 5.726, 21.267], [-0.275, 4.201, 21.267], [1.882, 2.675, 21.267], [-4.051, 3.438, 21.267], [-1.894, 1.912, 21.267], [0.264, 0.386, 21.267]]}, "structure_relaxed_by_DFT": {"cell_angstrom": [[3.237, 4.577, 0.0], [-6.473, 4.577, 0.0], [0.0, 0.0, 26.767]], "elements": ["Zr", "Zr", "Zr", "N", "N", "N", "Zr", "Zr", "Zr", "N", "N", "N", "Zr", "Zr", "Zr", "N", "N", "N", "Zr", "Zr", "Zr", "N", "N", "N", "Zr", "Zr", "Zr", "N", "N", "N", "Zr", "Zr", "Zr", "N", "N", "N", "Rh", "Rh", "Rh", "Rh", "Rh", "Rh", "Rh", "Rh", "Rh", "Rh", "Rh", "Rh", "Rh", "Rh", "Rh", "Rh", "Rh", "Rh", "Rh", "Rh", "Rh", "Rh", "Rh", "Rh"], "positions_angstrom": [[-1.617, 6.868, 5.529], [1.619, 2.29, 5.529], [-1.617, 2.29, 5.529], [-1.617, 4.578, 5.5], [-4.854, 4.578, 5.5], [1.619, 4.578, 5.5], [-3.235, 4.578, 6.931], [-6.472, 4.578, 6.931], [0.001, 4.578, 6.931], [-3.236, 6.867, 6.994], [0.001, 2.29, 6.994], [-3.236, 2.29, 6.994], [-1.618, 6.866, 8.634], [1.618, 2.289, 8.634], [-1.618, 2.289, 8.634], [-1.618, 4.577, 8.634], [-4.855, 4.577, 8.634], [1.618, 4.577, 8.634], [-3.237, 4.577, 10.259], [0.001, 0.002, 10.259], [-0.003, 4.574, 10.26], [-3.232, 6.868, 10.252], [-0.001, 2.288, 10.262], [-3.243, 2.285, 10.253], [-1.621, 6.866, 11.939], [-4.832, 6.874, 11.912], [-1.648, 2.28, 11.912], [-1.618, 4.575, 11.914], [-4.86, 4.579, 11.914], [1.616, 4.577, 11.917], [-3.24, 4.578, 13.522], [-0.004, 0.077, 13.55], [-0.002, 4.499, 13.552], [-3.238, 6.91, 13.328], [-0.003, 2.289, 13.328], [-3.24, 2.245, 13.328], [-2.071, 3.927, 15.691], [-0.005, 2.292, 15.443], [-4.418, 5.224, 15.688], [-0.409, 6.388, 15.347], [1.616, 4.578, 15.66], [-2.832, 7.341, 15.348], [-2.384, 5.754, 17.476], [-0.248, 4.224, 17.46], [1.871, 2.65, 17.429], [-4.102, 3.399, 17.475], [-1.882, 1.928, 17.428], [0.239, 0.354, 17.464], [-2.162, 3.815, 19.294], [-0.005, 2.29, 19.294], [-4.32, 5.341, 19.294], [-0.544, 6.104, 19.294], [1.614, 4.578, 19.294], [-2.702, 7.629, 19.294], [-2.432, 5.722, 21.188], [-0.274, 4.197, 21.188], [1.883, 2.671, 21.188], [-4.05, 3.434, 21.188], [-1.893, 1.908, 21.188], [0.265, 0.382, 21.188]]}, "run_times": ["search of a film's placings with PET-MAD (60 atoms): 46 s on 16 vCPUs (AMD EPYC).", "r²SCAN+rVV10 relaxation of a slab, 5 runs (24 to 60 atoms): 32 to 215 s each on 16 vCPUs (AMD EPYC, Intel Xeon)."]}